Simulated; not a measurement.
{"material": "amorphous Be₀.₉Mg₀.₁O₁ on GaN", "family": "amorphous insulators on GaN and silicon carbide", "design": {"channel": "GaN", "host": "Be", "guest": "Mg", "share": 0.1, "nitrogen": 0}, "what": "one periodic stack of amorphous Be₀.₉Mg₀.₁O₁ and GaN(0001), with two interfaces", "formula": "Be71Ga120Mg8H18N120O88", "method": "Quenched from the melt with the learned potential PET-MAD, and partly relaxed in r²SCAN with the channel's inner planes held. The barriers use this stack's line-up, HSE06 edges for the channel, and dielectric-dependent PBE0 edges for the vibrating glass. The channel is two mirrored halves, whose backs are capped with hydrogen and face each other across a gap.", "check_against_measurements": {"summary": "Barriers for holes were compared with 18 photoemission values from three groups, mostly of simple oxides on GaN. A change of insulator within one group's values was 0.63 eV off, against 1.03 eV for predicting no change, but among the metal oxides alone it was hardly better than predicting no change. Barriers for electrons failed the same check (1.6 eV off, no better than no change), and oxynitrides, the interface's own dipole and the other properties are unchecked.", "properties": {"barrier for holes": {"bar": "missed, with an error in a change of 0.63 eV, where 0.5 was allowed and predicting no change gives 1.03", "least_change_taken_as_resolved": "0.65 eV"}}, "failed": {"barrier for electrons": "an error in a change of 1.63 eV, against a bar of 0.50 and 1.60 for predicting no change"}}, "known_limit": "Against 12 measured cases on GaN and SiC, ten of this method's conduction edges were within about 0.8 eV, as often high as low. MgO's was about 3 eV too low, and that of an oxide of Al and Ti 1.5 eV too high. So a change in the barrier for electrons between insulators was no better than predicting none.", "caveats": ["By our own rule, a cell is partly crystallised if its cations' strongest Bragg peak is over half a perfect crystal's. Glassy ones have 0.15 to 0.4 of it, and some lie between.", "The hybrid's gaps of these glasses can miss those of real films by about 2 eV either way. Silica's is 9.9 eV against a measured 8.9 (Afanas'ev and Stesmans, 2000), and MgO's barriers on GaN are 2.3 eV for holes and 0.1 for electrons, against a measured 1.2 and 2.8 (Supardan and colleagues, 2019)."], "quench_ps": 14.1, "partly_crystallised": false, "strongest_bragg_peak_of_the_cations": 0.112, "barriers_ev": {"electrons": 3.186, "holes": 1.584}, "r2scan_gap_at_one_k_point_ev": 2.303, "largest_force_left_ev_angstrom": 0.059, "structure_from_learned_potential": {"lattice_angstrom": [[9.567, 5.524, 0.0], [-9.567, 5.524, 0.0], [0.0, 0.0, 45.332]], "sites_fractional": [["Ga", 0.0057, 0.5049, 0.6166], ["Ga", 0.1676, 0.8291, 0.6175], ["Ga", 0.9971, 0.9964, 0.6235], ["Ga", 0.1732, 0.3396, 0.6196], ["Ga", 0.3335, 0.6641, 0.6155], ["Ga", 0.333, 0.1602, 0.6233], ["Ga", 0.4999, 0.501, 0.619], ["Ga", 0.6641, 0.8323, 0.614], ["Ga", 0.5023, 0.9994, 0.6181], ["Ga", 0.6767, 0.3356, 0.622], ["Ga", 0.8285, 0.6642, 0.6181], ["Ga", 0.8453, 0.1752, 0.62], ["N", 0.1696, 0.667, 0.6022], ["N", 0.3352, 0.0002, 0.6045], ["N", 0.1662, 0.1644, 0.6084], ["N", 0.3353, 0.4982, 0.6031], ["N", 0.4984, 0.8333, 0.6028], ["N", 0.5032, 0.331, 0.6087], ["N", 0.6641, 0.665, 0.6026], ["N", 0.8365, 0.0032, 0.6058], ["N", 0.6724, 0.1671, 0.6063], ["N", 0.8351, 0.5013, 0.6045], ["N", 0.9994, 0.8336, 0.6066], ["N", 0.0068, 0.3371, 0.6038], ["Ga", 0.1668, 0.6668, 0.5603], ["Ga", 0.3337, 0.0006, 0.5619], ["Ga", 0.1667, 0.1658, 0.5635], ["Ga", 0.3334, 0.4991, 0.5609], ["Ga", 0.4993, 0.8337, 0.5604], ["Ga", 0.5004, 0.3322, 0.5634], ["Ga", 0.6659, 0.6655, 0.5605], ["Ga", 0.8353, 0.0018, 0.5621], ["Ga", 0.6678, 0.167, 0.5625], ["Ga", 0.833, 0.4998, 0.5616], ["Ga", 0.9998, 0.834, 0.5624], ["Ga", 0.0012, 0.3337, 0.5613], ["N", 0.0, 0.5, 0.5475], ["N", 0.1667, 0.8333, 0.5475], ["N", 0.0, 0.0, 0.5475], ["N", 0.1667, 0.3333, 0.5475], ["N", 0.3333, 0.6667, 0.5475], ["N", 0.3333, 0.1667, 0.5475], ["N", 0.5, 0.5, 0.5475], ["N", 0.6667, 0.8333, 0.5475], ["N", 0.5, 0.0, 0.5475], ["N", 0.6667, 0.3333, 0.5475], ["N", 0.8333, 0.6667, 0.5475], ["N", 0.8333, 0.1667, 0.5475], ["Ga", 0.0, 0.5, 0.5044], ["Ga", 0.1667, 0.8333, 0.5044], ["Ga", 0.0, 0.0, 0.5044], ["Ga", 0.1667, 0.3333, 0.5044], ["Ga", 0.3333, 0.6667, 0.5044], ["Ga", 0.3333, 0.1667, 0.5044], ["Ga", 0.5, 0.5, 0.5044], ["Ga", 0.6667, 0.8333, 0.5044], ["Ga", 0.5, 0.0, 0.5044], ["Ga", 0.6667, 0.3333, 0.5044], ["Ga", 0.8333, 0.6667, 0.5044], ["Ga", 0.8333, 0.1667, 0.5044], ["N", 0.1667, 0.6667, 0.4902], ["N", 0.3333, 1.0, 0.4902], ["N", 0.1667, 0.1667, 0.4902], ["N", 0.3333, 0.5, 0.4902], ["N", 0.5, 0.8333, 0.4902], ["N", 0.5, 0.3333, 0.4902], ["N", 0.6667, 0.6667, 0.4902], ["N", 0.8333, 1.0, 0.4902], ["N", 0.6667, 0.1667, 0.4902], ["N", 0.8333, 0.5, 0.4902], ["N", 0.0, 0.8333, 0.4902], ["N", 1.0, 0.3333, 0.4902], ["Ga", 0.1667, 0.6667, 0.4471], ["Ga", 0.3333, 1.0, 0.4471], ["Ga", 0.1667, 0.1667, 0.4471], ["Ga", 0.3333, 0.5, 0.4471], ["Ga", 0.5, 0.8333, 0.4471], ["Ga", 0.5, 0.3333, 0.4471], ["Ga", 0.6667, 0.6667, 0.4471], ["Ga", 0.8333, 1.0, 0.4471], ["Ga", 0.6667, 0.1667, 0.4471], ["Ga", 0.8333, 0.5, 0.4471], ["Ga", 0.0, 0.8333, 0.4471], ["Ga", 1.0, 0.3333, 0.4471], ["N", 0.0, 0.5, 0.4329], ["N", 0.1667, 0.8333, 0.4329], ["N", 0.0, 0.0, 0.4329], ["N", 0.1667, 0.3333, 0.4329], ["N", 0.3333, 0.6667, 0.4329], ["N", 0.3333, 0.1667, 0.4329], ["N", 0.5, 0.5, 0.4329], ["N", 0.6667, 0.8333, 0.4329], ["N", 0.5, 0.0, 0.4329], ["N", 0.6667, 0.3333, 0.4329], ["N", 0.8333, 0.6667, 0.4329], ["N", 0.8333, 0.1667, 0.4329], ["Ga", 0.0, 0.5, 0.3898], ["Ga", 0.1667, 0.8333, 0.3898], ["Ga", 0.0, 0.0, 0.3898], ["Ga", 0.1667, 0.3333, 0.3898], ["Ga", 0.3333, 0.6667, 0.3898], ["Ga", 0.3333, 0.1667, 0.3898], ["Ga", 0.5, 0.5, 0.3898], ["Ga", 0.6667, 0.8333, 0.3898], ["Ga", 0.5, 0.0, 0.3898], ["Ga", 0.6667, 0.3333, 0.3898], ["Ga", 0.8333, 0.6667, 0.3898], ["Ga", 0.8333, 0.1667, 0.3898], ["N", 0.1667, 0.6667, 0.3756], ["N", 0.3333, 1.0, 0.3756], ["N", 0.1667, 0.1667, 0.3756], ["N", 0.3333, 0.5, 0.3756], ["N", 0.5, 0.8333, 0.3756], ["N", 0.5, 0.3333, 0.3756], ["N", 0.6667, 0.6667, 0.3756], ["N", 0.8333, 1.0, 0.3756], ["N", 0.6667, 0.1667, 0.3756], ["N", 0.8333, 0.5, 0.3756], ["N", 0.0, 0.8333, 0.3756], ["N", 1.0, 0.3333, 0.3756], ["H", 0.3333, 1.0, 0.3531], ["H", 0.1667, 0.1667, 0.3531], ["H", 0.3333, 0.5, 0.3531], ["H", 0.5, 0.8333, 0.3531], ["H", 0.6667, 0.6667, 0.3531], ["H", 0.6667, 0.1667, 0.3531], ["H", 0.8333, 0.5, 0.3531], ["H", 0.0, 0.8333, 0.3531], ["H", 1.0, 0.3333, 0.3531], ["Ga", 0.994, 0.4894, 0.999], ["Ga", 0.167, 0.8335, 0.0026], ["Ga", 0.0005, 0.9992, 0.0024], ["Ga", 0.1684, 0.3261, 0.001], ["Ga", 0.3278, 0.6631, 0.9986], ["Ga", 0.3322, 0.1696, 0.0024], ["Ga", 0.5038, 0.5114, 0.9953], ["Ga", 0.6712, 0.8315, 0.9979], ["Ga", 0.5039, 0.0008, 0.9998], ["Ga", 0.663, 0.3368, 0.0003], ["Ga", 0.8418, 0.6661, 0.998], ["Ga", 0.8275, 0.1567, 0.0053], ["N", 0.1604, 0.6587, 0.0138], ["N", 0.3375, 0.0014, 0.0139], ["N", 0.1647, 0.1636, 0.0171], ["N", 0.3329, 0.4987, 0.0124], ["N", 0.4999, 0.8295, 0.0122], ["N", 0.4983, 0.341, 0.0137], ["N", 0.674, 0.6661, 0.0122], ["N", 0.8301, 0.993, 0.0163], ["N", 0.6653, 0.1695, 0.0148], ["N", 0.8357, 0.4985, 0.0137], ["N", 0.9995, 0.8312, 0.0147], ["N", 0.999, 0.3286, 0.0143], ["Ga", 0.1659, 0.6647, 0.0571], ["Ga", 0.3343, 0.0006, 0.0574], ["Ga", 0.1663, 0.1664, 0.0587], ["Ga", 0.3343, 0.4999, 0.0563], ["Ga", 0.5005, 0.8326, 0.0563], ["Ga", 0.5, 0.3357, 0.0568], ["Ga", 0.6677, 0.6661, 0.056], ["Ga", 0.8327, 0.9978, 0.0584], ["Ga", 0.6657, 0.1675, 0.0579], ["Ga", 0.8342, 0.5004, 0.057], ["Ga", 0.999, 0.8324, 0.0576], ["Ga", 0.0009, 0.3339, 0.0577], ["N", 0.0, 0.5, 0.0714], ["N", 0.1667, 0.8333, 0.0714], ["N", 0.0, 0.0, 0.0714], ["N", 0.1667, 0.3333, 0.0714], ["N", 0.3333, 0.6667, 0.0714], ["N", 0.3333, 0.1667, 0.0714], ["N", 0.5, 0.5, 0.0714], ["N", 0.6667, 0.8333, 0.0714], ["N", 0.5, 0.0, 0.0714], ["N", 0.6667, 0.3333, 0.0714], ["N", 0.8333, 0.6667, 0.0714], ["N", 0.8333, 0.1667, 0.0714], ["Ga", 0.0, 0.5, 0.1146], ["Ga", 0.1667, 0.8333, 0.1146], ["Ga", 0.0, 0.0, 0.1146], ["Ga", 0.1667, 0.3333, 0.1146], ["Ga", 0.3333, 0.6667, 0.1146], ["Ga", 0.3333, 0.1667, 0.1146], ["Ga", 0.5, 0.5, 0.1146], ["Ga", 0.6667, 0.8333, 0.1146], ["Ga", 0.5, 0.0, 0.1146], ["Ga", 0.6667, 0.3333, 0.1146], ["Ga", 0.8333, 0.6667, 0.1146], ["Ga", 0.8333, 0.1667, 0.1146], ["N", 0.1667, 0.6667, 0.1287], ["N", 0.3333, 1.0, 0.1287], ["N", 0.1667, 0.1667, 0.1287], ["N", 0.3333, 0.5, 0.1287], ["N", 0.5, 0.8333, 0.1287], ["N", 0.5, 0.3333, 0.1287], ["N", 0.6667, 0.6667, 0.1287], ["N", 0.8333, 1.0, 0.1287], ["N", 0.6667, 0.1667, 0.1287], ["N", 0.8333, 0.5, 0.1287], ["N", 0.0, 0.8333, 0.1287], ["N", 1.0, 0.3333, 0.1287], ["Ga", 0.1667, 0.6667, 0.1719], ["Ga", 0.3333, 1.0, 0.1719], ["Ga", 0.1667, 0.1667, 0.1719], ["Ga", 0.3333, 0.5, 0.1719], ["Ga", 0.5, 0.8333, 0.1719], ["Ga", 0.5, 0.3333, 0.1719], ["Ga", 0.6667, 0.6667, 0.1719], ["Ga", 0.8333, 1.0, 0.1719], ["Ga", 0.6667, 0.1667, 0.1719], ["Ga", 0.8333, 0.5, 0.1719], ["Ga", 0.0, 0.8333, 0.1719], ["Ga", 1.0, 0.3333, 0.1719], ["N", 0.0, 0.5, 0.186], ["N", 0.1667, 0.8333, 0.186], ["N", 0.0, 0.0, 0.186], ["N", 0.1667, 0.3333, 0.186], ["N", 0.3333, 0.6667, 0.186], ["N", 0.3333, 0.1667, 0.186], ["N", 0.5, 0.5, 0.186], ["N", 0.6667, 0.8333, 0.186], ["N", 0.5, 0.0, 0.186], ["N", 0.6667, 0.3333, 0.186], ["N", 0.8333, 0.6667, 0.186], ["N", 0.8333, 0.1667, 0.186], ["Ga", 0.0, 0.5, 0.2292], ["Ga", 0.1667, 0.8333, 0.2292], ["Ga", 0.0, 0.0, 0.2292], ["Ga", 0.1667, 0.3333, 0.2292], ["Ga", 0.3333, 0.6667, 0.2292], ["Ga", 0.3333, 0.1667, 0.2292], ["Ga", 0.5, 0.5, 0.2292], ["Ga", 0.6667, 0.8333, 0.2292], ["Ga", 0.5, 0.0, 0.2292], ["Ga", 0.6667, 0.3333, 0.2292], ["Ga", 0.8333, 0.6667, 0.2292], ["Ga", 0.8333, 0.1667, 0.2292], ["N", 0.1667, 0.6667, 0.2433], ["N", 0.3333, 1.0, 0.2433], ["N", 0.1667, 0.1667, 0.2433], ["N", 0.3333, 0.5, 0.2433], ["N", 0.5, 0.8333, 0.2433], ["N", 0.5, 0.3333, 0.2433], ["N", 0.6667, 0.6667, 0.2433], ["N", 0.8333, 1.0, 0.2433], ["N", 0.6667, 0.1667, 0.2433], ["N", 0.8333, 0.5, 0.2433], ["N", 0.0, 0.8333, 0.2433], ["N", 1.0, 0.3333, 0.2433], ["H", 0.3333, 1.0, 0.2658], ["H", 0.1667, 0.1667, 0.2658], ["H", 0.3333, 0.5, 0.2658], ["H", 0.5, 0.8333, 0.2658], ["H", 0.6667, 0.6667, 0.2658], ["H", 0.6667, 0.1667, 0.2658], ["H", 0.8333, 0.5, 0.2658], ["H", 0.0, 0.8333, 0.2658], ["H", 1.0, 0.3333, 0.2658], ["O", 0.3565, 0.9725, 0.8294], ["O", 0.1597, 0.7895, 0.7919], ["O", 0.945, 0.9786, 0.6642], ["O", 0.2859, 0.3177, 0.7412], ["O", 0.439, 0.2098, 0.7209], ["O", 0.7204, 0.2333, 0.9249], ["Be", 0.2395, 0.8221, 0.7608], ["Be", 0.4201, 0.1271, 0.7504], ["Be", 0.6787, 0.8681, 0.8413], ["Be", 0.0365, 0.4617, 0.8153], ["O", 0.4279, 0.2352, 0.7732], ["O", 0.6281, 0.7904, 0.7409], ["O", 0.9101, 0.2263, 0.6599], ["Be", 0.9062, 0.3698, 0.6687], ["Be", 0.0643, 0.8391, 0.8651], ["O", 0.6366, 0.2441, 0.807], ["Be", 0.8727, 0.3379, 0.9237], ["O", 0.823, 0.9338, 0.7845], ["Be", 0.5568, 0.6881, 0.8885], ["Be", 0.404, 0.6963, 0.8378], ["Be", 0.35, 0.672, 0.7802], ["Be", 0.5545, 0.6316, 0.7252], ["Be", 0.7915, 0.7853, 0.804], ["O", 0.364, 0.751, 0.8104], ["Be", 0.7618, 0.039, 0.7944], ["O", 0.1902, 0.8056, 0.657], ["O", 0.4935, 0.7323, 0.9158], ["Be", 0.3906, 0.5995, 0.9392], ["O", 0.7193, 0.8625, 0.9583], ["Mg", 0.0481, 0.1848, 0.8932], ["O", 0.6075, 0.9554, 0.7798], ["O", 0.9651, 0.1021, 0.8538], ["Be", 0.0614, 0.8543, 0.7995], ["Be", 0.788, 0.931, 0.6707], ["Mg", 0.5435, 0.5586, 0.8375], ["Be", 0.7453, 0.51, 0.9432], ["Be", 0.6981, 0.1266, 0.9484], ["O", 0.5681, 0.507, 0.7463], ["Mg", 0.5454, 0.0427, 0.8151], ["Be", 0.9798, 0.2808, 0.9608], ["O", 0.4573, 0.1647, 0.9236], ["O", 0.1827, 0.659, 0.7029], ["Be", 0.6552, 0.8326, 0.7745], ["O", 0.7426, 0.3389, 0.6598], ["Be", 0.4025, 0.7837, 0.9015], ["O", 0.0962, 0.4898, 0.8498], ["Be", 0.1368, 0.2028, 0.7302], ["O", 0.757, 0.9617, 0.7014], ["O", 0.4765, 0.9572, 0.6586], ["O", 0.8532, 0.275, 0.8453], ["O", 0.8753, 0.6462, 0.9565], ["Mg", 0.2229, 0.1743, 0.7806], ["Be", 0.2149, 0.4501, 0.8515], ["Be", 0.8492, 0.132, 0.8435], ["Be", 0.5464, 0.3097, 0.7979], ["O", 0.5642, 0.4531, 0.8055], ["Be", 0.4336, 0.3222, 0.7422], ["O", 0.2859, 0.48, 0.9191], ["O", 0.2061, 0.9289, 0.8833], ["O", 0.038, 0.6877, 0.8591], ["Be", 0.3373, 0.4335, 0.8936], ["Be", 0.7676, 0.8383, 0.72], ["O", 0.8902, 0.0332, 0.9152], ["O", 0.1183, 0.2849, 0.9611], ["O", 0.6407, 0.8224, 0.6555], ["O", 0.8513, 0.2027, 0.7909], ["O", 0.5471, 0.0332, 0.9597], ["O", 0.2931, 0.1886, 0.9645], ["O", 0.3916, 0.983, 0.7605], ["O", 0.2018, 0.1499, 0.9152], ["O", 0.3202, 0.1004, 0.6618], ["Be", 0.3426, 0.5181, 0.6711], ["Be", 0.961, 0.3691, 0.8671], ["O", 0.3331, 0.6596, 0.6573], ["O", 0.4943, 0.515, 0.8841], ["Be", 0.6164, 0.2962, 0.9284], ["O", 0.162, 0.0646, 0.715], ["O", 0.5153, 0.5969, 0.9579], ["O", 0.8925, 0.7156, 0.8014], ["O", 0.2483, 0.2897, 0.8138], ["Be", 0.9615, 0.9597, 0.8476], ["Be", 0.2419, 0.0823, 0.8889], ["O", 0.3047, 0.7183, 0.7527], ["Be", 0.3338, 0.4725, 0.744], ["O", 0.8352, 0.1412, 0.963], ["O", 0.848, 0.5437, 0.7548], ["Be", 0.5462, 0.5473, 0.7818], ["Be", 0.7934, 0.7453, 0.8691], ["O", 0.9465, 0.864, 0.8801], ["Be", 0.0308, 0.7167, 0.9445], ["O", 0.0834, 0.9685, 0.7733], ["Be", 0.3143, 0.1048, 0.6999], ["O", 0.5456, 0.7512, 0.8564], ["Be", 0.623, 0.7415, 0.9369], ["O", 0.0033, 0.0158, 0.9624], ["O", 0.7231, 0.5875, 0.8605], ["Be", 0.7155, 0.5144, 0.7391], ["Be", 0.2564, 0.0123, 0.8439], ["Mg", 0.8329, 0.1642, 0.7099], ["O", 0.6272, 0.7021, 0.7954], ["O", 0.2944, 0.6574, 0.9579], ["O", 0.0872, 0.9316, 0.8334], ["Be", 0.897, 0.5898, 0.7854], ["O", 0.3825, 0.566, 0.7154], ["O", 0.0299, 0.5165, 0.6569], ["Be", 0.7537, 0.3784, 0.6923], ["Be", 0.5336, 0.9917, 0.7557], ["Be", 0.6306, 0.6748, 0.6658], ["O", 0.1134, 0.6823, 0.9203], ["O", 0.7061, 0.0111, 0.8308], ["O", 0.4658, 0.8177, 0.7018], ["Be", 0.2867, 0.8372, 0.8118], ["Be", 0.7486, 0.6099, 0.6875], ["O", 0.2913, 0.1547, 0.8591], ["O", 0.201, 0.3714, 0.6609], ["O", 0.3443, 0.5359, 0.8333], ["Be", 0.014, 0.0276, 0.6997], ["Be", 0.174, 0.6532, 0.6679], ["Be", 0.2045, 0.81, 0.7089], ["Be", 0.2267, 0.8137, 0.8975], ["O", 0.11, 0.4078, 0.7954], ["Be", 0.8597, 0.8958, 0.9028], ["O", 0.925, 0.9114, 0.7287], ["Be", 0.2495, 0.2535, 0.8457], ["O", 0.6778, 0.6892, 0.7006], ["O", 0.0415, 0.1678, 0.7611], ["Mg", 0.9871, 0.5676, 0.7244], ["O", 0.0318, 0.1893, 0.7044], ["O", 0.9083, 0.4796, 0.8079], ["O", 0.6566, 0.3759, 0.9617], ["O", 0.3619, 0.8786, 0.9206], ["O", 0.3714, 0.5368, 0.7761], ["Be", 0.3308, 0.6844, 0.7195], ["Be", 0.4737, 0.8105, 0.6672], ["Be", 0.2486, 0.7656, 0.9445], ["O", 0.163, 0.8209, 0.9627], ["Be", 0.2677, 0.4347, 0.8029], ["O", 0.2894, 0.7251, 0.8767], ["Be", 0.1413, 0.1516, 0.9511], ["O", 0.33, 0.957, 0.7013], ["Be", 0.1432, 0.6417, 0.8619], ["Be", 0.0762, 0.922, 0.7384], ["O", 0.7661, 0.6525, 0.6558], ["Be", 0.3355, 0.1809, 0.9337], ["Be", 0.9578, 0.9981, 0.7643], ["Be", 0.612, 0.8986, 0.7184], ["O", 0.8793, 0.364, 0.7048], ["Be", 0.059, 0.2638, 0.6746], ["Be", 0.4773, 0.9693, 0.7012], ["O", 0.7997, 0.8351, 0.839], ["Mg", 0.8665, 0.5885, 0.8367], ["O", 0.7429, 0.4967, 0.7058], ["O", 0.1131, 0.8, 0.7347], ["Be", 0.3219, 0.9553, 0.666], ["O", 0.4868, 0.5388, 0.6587], ["O", 0.606, 0.0434, 0.7246], ["O", 0.7143, 0.7529, 0.9019], ["O", 0.982, 0.3585, 0.9005], ["Be", 0.4536, 0.0291, 0.9333], ["Be", 0.8629, 0.0029, 0.9488], ["O", 0.9685, 0.4162, 0.9558], ["Be", 0.6356, 0.5119, 0.8884], ["Mg", 0.1325, 0.5095, 0.9269], ["Be", 0.7964, 0.2955, 0.8107], ["Be", 0.0045, 0.2611, 0.7817], ["O", 0.6838, 0.4509, 0.9125], ["O", 0.2174, 0.3386, 0.8709]]}, "structure_after_r2scan": {"lattice_angstrom": [[9.567, 5.524, 0.0], [-9.567, 5.524, 0.0], [0.0, 0.0, 45.332]], "sites_fractional": [["Ga", 0.0043, 0.5045, 0.6165], ["Ga", 0.1661, 0.8292, 0.6177], ["Ga", 0.996, 0.9964, 0.6234], ["Ga", 0.1722, 0.3398, 0.6197], ["Ga", 0.3323, 0.6638, 0.6157], ["Ga", 0.332, 0.1602, 0.6232], ["Ga", 0.4985, 0.501, 0.6191], ["Ga", 0.6632, 0.8323, 0.614], ["Ga", 0.5009, 0.9993, 0.618], ["Ga", 0.6752, 0.3354, 0.6216], ["Ga", 0.8271, 0.6639, 0.6181], ["Ga", 0.8438, 0.1754, 0.6201], ["N", 0.1689, 0.6673, 0.6023], ["N", 0.3337, 0.9999, 0.6045], ["N", 0.1652, 0.1646, 0.6083], ["N", 0.3343, 0.4984, 0.6032], ["N", 0.4973, 0.833, 0.6028], ["N", 0.5019, 0.3312, 0.6085], ["N", 0.6629, 0.6651, 0.6026], ["N", 0.8356, 0.0034, 0.6058], ["N", 0.6712, 0.1669, 0.6061], ["N", 0.8342, 0.5015, 0.6044], ["N", 0.9981, 0.8334, 0.6065], ["N", 0.0059, 0.3369, 0.6038], ["Ga", 0.1668, 0.6669, 0.5604], ["Ga", 0.3335, 0.0005, 0.5619], ["Ga", 0.1666, 0.166, 0.5636], ["Ga", 0.3332, 0.4992, 0.561], ["Ga", 0.499, 0.8336, 0.5605], ["Ga", 0.5002, 0.3324, 0.5634], ["Ga", 0.6658, 0.6655, 0.5606], ["Ga", 0.8353, 0.002, 0.5621], ["Ga", 0.6677, 0.167, 0.5625], ["Ga", 0.833, 0.5, 0.5617], ["Ga", 0.9996, 0.834, 0.5626], ["Ga", 0.0013, 0.3338, 0.5614], ["N", 0.0, 0.5, 0.5475], ["N", 0.1667, 0.8333, 0.5475], ["N", 0.0, 0.0, 0.5475], ["N", 0.1667, 0.3333, 0.5475], ["N", 0.3333, 0.6667, 0.5475], ["N", 0.3333, 0.1667, 0.5475], ["N", 0.5, 0.5, 0.5475], ["N", 0.6667, 0.8333, 0.5475], ["N", 0.5, 0.0, 0.5475], ["N", 0.6667, 0.3333, 0.5475], ["N", 0.8333, 0.6667, 0.5475], ["N", 0.8333, 0.1667, 0.5475], ["Ga", 0.0, 0.5, 0.5044], ["Ga", 0.1667, 0.8333, 0.5044], ["Ga", 0.0, 0.0, 0.5044], ["Ga", 0.1667, 0.3333, 0.5044], ["Ga", 0.3333, 0.6667, 0.5044], ["Ga", 0.3333, 0.1667, 0.5044], ["Ga", 0.5, 0.5, 0.5044], ["Ga", 0.6667, 0.8333, 0.5044], ["Ga", 0.5, 0.0, 0.5044], ["Ga", 0.6667, 0.3333, 0.5044], ["Ga", 0.8333, 0.6667, 0.5044], ["Ga", 0.8333, 0.1667, 0.5044], ["N", 0.1667, 0.6667, 0.4902], ["N", 0.3333, 1.0, 0.4902], ["N", 0.1667, 0.1667, 0.4902], ["N", 0.3333, 0.5, 0.4902], ["N", 0.5, 0.8333, 0.4902], ["N", 0.5, 0.3333, 0.4902], ["N", 0.6667, 0.6667, 0.4902], ["N", 0.8333, 1.0, 0.4902], ["N", 0.6667, 0.1667, 0.4902], ["N", 0.8333, 0.5, 0.4902], ["N", 0.0, 0.8333, 0.4902], ["N", 1.0, 0.3333, 0.4902], ["Ga", 0.1667, 0.6667, 0.4471], ["Ga", 0.3333, 1.0, 0.4471], ["Ga", 0.1667, 0.1667, 0.4471], ["Ga", 0.3333, 0.5, 0.4471], ["Ga", 0.5, 0.8333, 0.4471], ["Ga", 0.5, 0.3333, 0.4471], ["Ga", 0.6667, 0.6667, 0.4471], ["Ga", 0.8333, 1.0, 0.4471], ["Ga", 0.6667, 0.1667, 0.4471], ["Ga", 0.8333, 0.5, 0.4471], ["Ga", 0.0, 0.8333, 0.4471], ["Ga", 1.0, 0.3333, 0.4471], ["N", 0.0, 0.5, 0.4329], ["N", 0.1667, 0.8333, 0.4329], ["N", 0.0, 0.0, 0.4329], ["N", 0.1667, 0.3333, 0.4329], ["N", 0.3333, 0.6667, 0.4329], ["N", 0.3333, 0.1667, 0.4329], ["N", 0.5, 0.5, 0.4329], ["N", 0.6667, 0.8333, 0.4329], ["N", 0.5, 0.0, 0.4329], ["N", 0.6667, 0.3333, 0.4329], ["N", 0.8333, 0.6667, 0.4329], ["N", 0.8333, 0.1667, 0.4329], ["Ga", 0.0, 0.5, 0.3898], ["Ga", 0.1667, 0.8333, 0.3898], ["Ga", 0.0, 0.0, 0.3898], ["Ga", 0.1667, 0.3333, 0.3898], ["Ga", 0.3333, 0.6667, 0.3898], ["Ga", 0.3333, 0.1667, 0.3898], ["Ga", 0.5, 0.5, 0.3898], ["Ga", 0.6667, 0.8333, 0.3898], ["Ga", 0.5, 0.0, 0.3898], ["Ga", 0.6667, 0.3333, 0.3898], ["Ga", 0.8333, 0.6667, 0.3898], ["Ga", 0.8333, 0.1667, 0.3898], ["N", 0.1667, 0.6667, 0.3756], ["N", 0.3333, 1.0, 0.3756], ["N", 0.1667, 0.1667, 0.3756], ["N", 0.3333, 0.5, 0.3756], ["N", 0.5, 0.8333, 0.3756], ["N", 0.5, 0.3333, 0.3756], ["N", 0.6667, 0.6667, 0.3756], ["N", 0.8333, 1.0, 0.3756], ["N", 0.6667, 0.1667, 0.3756], ["N", 0.8333, 0.5, 0.3756], ["N", 0.0, 0.8333, 0.3756], ["N", 1.0, 0.3333, 0.3756], ["H", 0.3333, 1.0, 0.3531], ["H", 0.1667, 0.1667, 0.3531], ["H", 0.3333, 0.5, 0.3531], ["H", 0.5, 0.8333, 0.3531], ["H", 0.6667, 0.6667, 0.3531], ["H", 0.6667, 0.1667, 0.3531], ["H", 0.8333, 0.5, 0.3531], ["H", 0.0, 0.8333, 0.3531], ["H", 1.0, 0.3333, 0.3531], ["Ga", 0.9944, 0.4918, 0.9988], ["Ga", 0.1671, 0.8358, 0.003], ["Ga", 0.0005, 0.0005, 0.0021], ["Ga", 0.1682, 0.3276, 0.0009], ["Ga", 0.3277, 0.6658, 0.9983], ["Ga", 0.3321, 0.1711, 0.0021], ["Ga", 0.5031, 0.5135, 0.9951], ["Ga", 0.671, 0.8333, 0.9977], ["Ga", 0.5045, 0.0034, 0.9996], ["Ga", 0.663, 0.3392, 0.0005], ["Ga", 0.8411, 0.6679, 0.9984], ["Ga", 0.8282, 0.159, 0.005], ["N", 0.1607, 0.661, 0.0139], ["N", 0.3384, 0.0037, 0.014], ["N", 0.1647, 0.1651, 0.017], ["N", 0.3325, 0.501, 0.0123], ["N", 0.5002, 0.832, 0.0121], ["N", 0.4978, 0.3425, 0.0137], ["N", 0.6732, 0.6679, 0.0123], ["N", 0.8304, 0.9951, 0.0161], ["N", 0.6662, 0.1718, 0.0147], ["N", 0.8361, 0.5005, 0.0139], ["N", 0.9991, 0.8331, 0.015], ["N", 0.9994, 0.3309, 0.0143], ["Ga", 0.1657, 0.6648, 0.057], ["Ga", 0.3347, 0.0011, 0.0574], ["Ga", 0.1662, 0.1665, 0.0586], ["Ga", 0.3343, 0.5002, 0.0562], ["Ga", 0.5004, 0.8329, 0.0562], ["Ga", 0.4997, 0.3358, 0.0567], ["Ga", 0.6675, 0.6663, 0.0559], ["Ga", 0.8327, 0.998, 0.0582], ["Ga", 0.6657, 0.1677, 0.0577], ["Ga", 0.8343, 0.5006, 0.057], ["Ga", 0.9988, 0.8327, 0.0576], ["Ga", 0.0009, 0.3341, 0.0576], ["N", 0.0, 0.5, 0.0714], ["N", 0.1667, 0.8333, 0.0714], ["N", 0.0, 0.0, 0.0714], ["N", 0.1667, 0.3333, 0.0714], ["N", 0.3333, 0.6667, 0.0714], ["N", 0.3333, 0.1667, 0.0714], ["N", 0.5, 0.5, 0.0714], ["N", 0.6667, 0.8333, 0.0714], ["N", 0.5, 0.0, 0.0714], ["N", 0.6667, 0.3333, 0.0714], ["N", 0.8333, 0.6667, 0.0714], ["N", 0.8333, 0.1667, 0.0714], ["Ga", 0.0, 0.5, 0.1146], ["Ga", 0.1667, 0.8333, 0.1146], ["Ga", 0.0, 0.0, 0.1146], ["Ga", 0.1667, 0.3333, 0.1146], ["Ga", 0.3333, 0.6667, 0.1146], ["Ga", 0.3333, 0.1667, 0.1146], ["Ga", 0.5, 0.5, 0.1146], ["Ga", 0.6667, 0.8333, 0.1146], ["Ga", 0.5, 0.0, 0.1146], ["Ga", 0.6667, 0.3333, 0.1146], ["Ga", 0.8333, 0.6667, 0.1146], ["Ga", 0.8333, 0.1667, 0.1146], ["N", 0.1667, 0.6667, 0.1287], ["N", 0.3333, 1.0, 0.1287], ["N", 0.1667, 0.1667, 0.1287], ["N", 0.3333, 0.5, 0.1287], ["N", 0.5, 0.8333, 0.1287], ["N", 0.5, 0.3333, 0.1287], ["N", 0.6667, 0.6667, 0.1287], ["N", 0.8333, 1.0, 0.1287], ["N", 0.6667, 0.1667, 0.1287], ["N", 0.8333, 0.5, 0.1287], ["N", 0.0, 0.8333, 0.1287], ["N", 1.0, 0.3333, 0.1287], ["Ga", 0.1667, 0.6667, 0.1719], ["Ga", 0.3333, 1.0, 0.1719], ["Ga", 0.1667, 0.1667, 0.1719], ["Ga", 0.3333, 0.5, 0.1719], ["Ga", 0.5, 0.8333, 0.1719], ["Ga", 0.5, 0.3333, 0.1719], ["Ga", 0.6667, 0.6667, 0.1719], ["Ga", 0.8333, 1.0, 0.1719], ["Ga", 0.6667, 0.1667, 0.1719], ["Ga", 0.8333, 0.5, 0.1719], ["Ga", 0.0, 0.8333, 0.1719], ["Ga", 1.0, 0.3333, 0.1719], ["N", 0.0, 0.5, 0.186], ["N", 0.1667, 0.8333, 0.186], ["N", 0.0, 0.0, 0.186], ["N", 0.1667, 0.3333, 0.186], ["N", 0.3333, 0.6667, 0.186], ["N", 0.3333, 0.1667, 0.186], ["N", 0.5, 0.5, 0.186], ["N", 0.6667, 0.8333, 0.186], ["N", 0.5, 0.0, 0.186], ["N", 0.6667, 0.3333, 0.186], ["N", 0.8333, 0.6667, 0.186], ["N", 0.8333, 0.1667, 0.186], ["Ga", 0.0, 0.5, 0.2292], ["Ga", 0.1667, 0.8333, 0.2292], ["Ga", 0.0, 0.0, 0.2292], ["Ga", 0.1667, 0.3333, 0.2292], ["Ga", 0.3333, 0.6667, 0.2292], ["Ga", 0.3333, 0.1667, 0.2292], ["Ga", 0.5, 0.5, 0.2292], ["Ga", 0.6667, 0.8333, 0.2292], ["Ga", 0.5, 0.0, 0.2292], ["Ga", 0.6667, 0.3333, 0.2292], ["Ga", 0.8333, 0.6667, 0.2292], ["Ga", 0.8333, 0.1667, 0.2292], ["N", 0.1667, 0.6667, 0.2433], ["N", 0.3333, 1.0, 0.2433], ["N", 0.1667, 0.1667, 0.2433], ["N", 0.3333, 0.5, 0.2433], ["N", 0.5, 0.8333, 0.2433], ["N", 0.5, 0.3333, 0.2433], ["N", 0.6667, 0.6667, 0.2433], ["N", 0.8333, 1.0, 0.2433], ["N", 0.6667, 0.1667, 0.2433], ["N", 0.8333, 0.5, 0.2433], ["N", 0.0, 0.8333, 0.2433], ["N", 1.0, 0.3333, 0.2433], ["H", 0.3333, 1.0, 0.2658], ["H", 0.1667, 0.1667, 0.2658], ["H", 0.3333, 0.5, 0.2658], ["H", 0.5, 0.8333, 0.2658], ["H", 0.6667, 0.6667, 0.2658], ["H", 0.6667, 0.1667, 0.2658], ["H", 0.8333, 0.5, 0.2658], ["H", 0.0, 0.8333, 0.2658], ["H", 1.0, 0.3333, 0.2658], ["O", 0.3518, 0.9734, 0.829], ["O", 0.1565, 0.7901, 0.7915], ["O", 0.9438, 0.9784, 0.6642], ["O", 0.2826, 0.3186, 0.7404], ["O", 0.4366, 0.2098, 0.7209], ["O", 0.7218, 0.2398, 0.9249], ["Be", 0.2365, 0.8231, 0.7604], ["Be", 0.4179, 0.1283, 0.7504], ["Be", 0.6768, 0.8724, 0.8414], ["Be", 0.0367, 0.4707, 0.8136], ["O", 0.4232, 0.2355, 0.7731], ["O", 0.6251, 0.792, 0.7406], ["O", 0.9075, 0.2266, 0.6601], ["Be", 0.9038, 0.3711, 0.6685], ["Be", 0.0612, 0.8415, 0.8652], ["O", 0.6335, 0.2459, 0.807], ["Be", 0.8742, 0.3454, 0.9234], ["O", 0.8206, 0.9363, 0.7845], ["Be", 0.5524, 0.6917, 0.8881], ["Be", 0.4104, 0.6968, 0.8348], ["Be", 0.3446, 0.6707, 0.7792], ["Be", 0.5527, 0.633, 0.7249], ["Be", 0.7879, 0.7876, 0.8039], ["O", 0.3614, 0.752, 0.8093], ["Be", 0.7602, 0.0425, 0.7945], ["O", 0.1885, 0.8065, 0.6572], ["O", 0.4905, 0.7363, 0.9156], ["Be", 0.3884, 0.6036, 0.9392], ["O", 0.7177, 0.8664, 0.9581], ["Mg", 0.0441, 0.1903, 0.8931], ["O", 0.606, 0.9584, 0.7799], ["O", 0.9643, 0.1064, 0.8535], ["Be", 0.0575, 0.8545, 0.7991], ["Be", 0.7867, 0.93, 0.6706], ["Mg", 0.5411, 0.5546, 0.8377], ["Be", 0.7435, 0.5153, 0.9438], ["Be", 0.6991, 0.1328, 0.9482], ["O", 0.5634, 0.5084, 0.746], ["Mg", 0.5431, 0.0454, 0.8157], ["Be", 0.9811, 0.2847, 0.9603], ["O", 0.458, 0.1707, 0.9231], ["O", 0.1802, 0.6593, 0.7025], ["Be", 0.6527, 0.8352, 0.7744], ["O", 0.7411, 0.3388, 0.6593], ["Be", 0.398, 0.7877, 0.902], ["O", 0.0956, 0.4951, 0.8484], ["Be", 0.1332, 0.2035, 0.7299], ["O", 0.7544, 0.9623, 0.701], ["O", 0.4738, 0.9576, 0.6583], ["O", 0.8497, 0.2788, 0.8456], ["O", 0.8732, 0.6509, 0.9571], ["Mg", 0.2185, 0.1744, 0.7804], ["Be", 0.2145, 0.456, 0.8506], ["Be", 0.8479, 0.1371, 0.8434], ["Be", 0.5432, 0.3107, 0.7976], ["O", 0.5608, 0.4541, 0.8049], ["Be", 0.4289, 0.3212, 0.7418], ["O", 0.2831, 0.4837, 0.9194], ["O", 0.2012, 0.9317, 0.8838], ["O", 0.0337, 0.6899, 0.8591], ["Be", 0.3337, 0.4365, 0.8938], ["Be", 0.7657, 0.8392, 0.72], ["O", 0.888, 0.0369, 0.9152], ["O", 0.1173, 0.2851, 0.9612], ["O", 0.64, 0.8231, 0.6553], ["O", 0.8512, 0.2061, 0.7913], ["O", 0.5477, 0.0404, 0.9596], ["O", 0.2913, 0.1872, 0.9642], ["O", 0.3893, 0.9841, 0.7603], ["O", 0.2015, 0.1559, 0.9147], ["O", 0.3193, 0.1012, 0.6617], ["Be", 0.3421, 0.5186, 0.6721], ["Be", 0.9611, 0.3756, 0.8663], ["O", 0.3312, 0.6609, 0.6573], ["O", 0.491, 0.5187, 0.8842], ["Be", 0.6167, 0.3018, 0.9283], ["O", 0.1595, 0.0645, 0.7147], ["O", 0.5131, 0.6011, 0.9579], ["O", 0.8874, 0.7165, 0.8009], ["O", 0.2363, 0.2891, 0.8131], ["Be", 0.9584, 0.9626, 0.8475], ["Be", 0.238, 0.0855, 0.8884], ["O", 0.301, 0.7189, 0.7519], ["Be", 0.3325, 0.4732, 0.743], ["O", 0.8357, 0.146, 0.9629], ["O", 0.8422, 0.545, 0.7537], ["Be", 0.5436, 0.5497, 0.7815], ["Be", 0.7904, 0.7493, 0.8688], ["O", 0.943, 0.8671, 0.88], ["Be", 0.0282, 0.7249, 0.9452], ["O", 0.0805, 0.969, 0.773], ["Be", 0.3115, 0.1051, 0.6999], ["O", 0.5423, 0.7544, 0.8558], ["Be", 0.6208, 0.7466, 0.9366], ["O", 0.0018, 0.0169, 0.9622], ["O", 0.721, 0.5913, 0.8606], ["Be", 0.708, 0.5118, 0.7381], ["Be", 0.2514, 0.0155, 0.8427], ["Mg", 0.8303, 0.1655, 0.7089], ["O", 0.6233, 0.7044, 0.7953], ["O", 0.2926, 0.6635, 0.9577], ["O", 0.0831, 0.9326, 0.833], ["Be", 0.8873, 0.5892, 0.7847], ["O", 0.3798, 0.5664, 0.7142], ["O", 0.0285, 0.5164, 0.6567], ["Be", 0.7478, 0.3757, 0.692], ["Be", 0.5322, 0.9945, 0.7559], ["Be", 0.629, 0.6756, 0.6656], ["O", 0.1082, 0.6883, 0.9212], ["O", 0.7043, 0.0151, 0.8311], ["O", 0.4639, 0.8191, 0.7016], ["Be", 0.284, 0.8383, 0.8113], ["Be", 0.7419, 0.6063, 0.6872], ["O", 0.2848, 0.1567, 0.8582], ["O", 0.1991, 0.3718, 0.661], ["O", 0.3443, 0.5366, 0.8321], ["Be", 0.012, 0.0276, 0.6995], ["Be", 0.172, 0.6529, 0.6676], ["Be", 0.2004, 0.8101, 0.7082], ["Be", 0.2215, 0.817, 0.8982], ["O", 0.1089, 0.4167, 0.7934], ["Be", 0.8568, 0.8989, 0.9026], ["O", 0.9221, 0.9123, 0.7285], ["Be", 0.2376, 0.2529, 0.8452], ["O", 0.6765, 0.6906, 0.7004], ["O", 0.0384, 0.1693, 0.7609], ["Mg", 0.9884, 0.5674, 0.7252], ["O", 0.0289, 0.1896, 0.7042], ["O", 0.904, 0.482, 0.8072], ["O", 0.6559, 0.38, 0.962], ["O", 0.359, 0.8841, 0.9212], ["O", 0.369, 0.5379, 0.7751], ["Be", 0.3283, 0.6855, 0.719], ["Be", 0.4697, 0.8112, 0.667], ["Be", 0.245, 0.7715, 0.9449], ["O", 0.1615, 0.828, 0.9632], ["Be", 0.2637, 0.4361, 0.8017], ["O", 0.2795, 0.725, 0.8787], ["Be", 0.1404, 0.153, 0.951], ["O", 0.3273, 0.9568, 0.7011], ["Be", 0.1402, 0.6453, 0.8619], ["Be", 0.0731, 0.9222, 0.7382], ["O", 0.7647, 0.6533, 0.6558], ["Be", 0.3353, 0.1854, 0.9331], ["Be", 0.955, 0.9996, 0.7643], ["Be", 0.61, 0.8998, 0.7181], ["O", 0.8761, 0.3658, 0.7045], ["Be", 0.0569, 0.2646, 0.6745], ["Be", 0.4741, 0.9699, 0.7018], ["O", 0.7969, 0.8386, 0.8388], ["Mg", 0.8641, 0.5917, 0.8366], ["O", 0.7263, 0.4877, 0.705], ["O", 0.11, 0.8004, 0.7342], ["Be", 0.3212, 0.9567, 0.6659], ["O", 0.4855, 0.5401, 0.6586], ["O", 0.6039, 0.0445, 0.7245], ["O", 0.7106, 0.7565, 0.9016], ["O", 0.982, 0.366, 0.8998], ["Be", 0.4527, 0.0347, 0.9333], ["Be", 0.8618, 0.006, 0.9488], ["O", 0.9706, 0.4201, 0.9554], ["Be", 0.635, 0.5198, 0.889], ["Mg", 0.1322, 0.5188, 0.9258], ["Be", 0.7939, 0.2985, 0.8109], ["Be", 0.0034, 0.2644, 0.7814], ["O", 0.6826, 0.4582, 0.9131], ["O", 0.2139, 0.3441, 0.8705]]}, "definitions": "The barrier for holes is the channel's valence edge less the insulator's, and that for electrons is the insulator's conduction edge less the channel's. By our own rule, the glass's valence edge passes over one filled level for every 20 anions, which in oxides usually puts it 0.2 to 0.7 eV under the highest, and with nitrogen can put it further. Its conduction edge passes over up to as many empty levels that are spread over fewer than ten atoms.", "run_times": ["r²SCAN and HSE06 on the channel's crystal (4 atoms): 11 s on 16 vCPUs (Intel Xeon).", "melt, quench and vibrations of the glass with PET-MAD, 6 runs (150 atoms): 2,165 to 2,335 s each on 4 vCPUs (Intel Xeon).", "r²SCAN relaxation of the glass in the DFT code, 6 runs (150 atoms): 106 to 310 s each on 16 vCPUs (AMD EPYC, Intel Xeon).", "levels of the glass in the DFT code, once with HSE06 and twice with dielectric-dependent PBE0, 6 runs (150 atoms): 158 to 509 s each on 16 vCPUs (AMD EPYC, Intel Xeon).", "melt and quench of the insulator on the channel with PET-MAD, 10 runs (335 atoms): 821 to 2,396 s each on 16 vCPUs (AMD EPYC, Intel Xeon).", "r²SCAN relaxation of the stack in the DFT code, 10 runs (425 atoms): 303 to 823 s each on 16 vCPUs (AMD EPYC, Intel Xeon)."]}